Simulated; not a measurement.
{"what": "One He atom of 8 eV hits bare W(100), along the normal, as an ion from a plasma would", "aimed_at": "point 7 of an evenly scattered sequence", "series": "Other records change one of the energy, the projectile, the angle, the aim and the surface.", "method": "Born–Oppenheimer dynamics on r²SCAN forces from plane-wave PAW DFT in VASP, at a cutoff of 400 eV, with the PAW files W_sv_GW and He_GW, one k-point off Γ, Gaussian smearing of 0.2 eV and no dipole correction. Our script moved the atoms by velocity Verlet, with a varying time step. The slab was relaxed in r²SCAN, to forces of 0.04 eV/Å, and starts at rest, with no thermal or zero-point motion. The He arrives as a neutral atom with 8 eV far from the surface, and stands for an ion that has been neutralised on its way in. The atoms at the slab's back are on weak springs, with friction and a mass of at least 16 daltons, so that they take up the shock as a deep solid would. Atoms over 3.6 Å to the side of the first contact have a weaker friction, which takes up what would have spread sideways, unless the projectile has touched them or they're off their sites. Spin-polarised states are tried as atoms come loose, but only for H and for those with two or more unpaired electrons when free, and not always for fast ones, which can be taken out from 1 Å beyond a bond's length. If a trial's state is lower, and the atom or group that gains the moment is loose, that gets the difference back as motion, having been pulled back by too high a state. Otherwise the difference is lost. Whatever comes clear of the slab is taken out of the cell, and its energy is corrected for the rest of its way by calculating it and the slab apart. The run ends 60 fs after the last atom had 1 eV or was on its way out, or at a limit of time or steps. It goes on for up to 510 fs after the hardest collision while a halogen, or a projectile heavier than He, is driven in and most of the energy is potential, since it may then rebound. If a bond has changed, an atom other than H is over 2 Å from its place, or the slab has gained or lost an atom, it's then relaxed with its back held, which is a sudden quench.", "surface": "The slab was cut from the bulk crystal, with 7 atomic layers. The lowest 2 are held at the bulk's places. The cell is narrower than the usual one, in which the electrons converged too slowly. That should matter little, since He of this energy hardly moves W. For this impact it was thickened by 1.6 Å of its crystal. The cell is W₆₄, over 80 Å², and 11.1 Å thick. Here only 8 atoms count as its back, and the rest are free. In r²SCAN its top layer relaxed into the c(2×2) zigzag, with its atoms 0.28 Å to either side of their ideal places.", "known_errors": "This is one trajectory, and no yield or mean. The first collision changes smoothly with the aim and the energy, but what leaves and what damage stays can change wholly with a shift of a few tenths of an Å, as a real surface's vibrations would bring. The surface is undamaged, where one under a plasma is soon disordered. The electrons stay in their ground state, so an ion's neutralisation energy and any heating of the electrons are left out. Along the part of its path that lies no more than 1 Å outside the slab, Lindhard and Scharff's formula puts the projectile's loss to them at 0.6 eV (7% of its energy), which is only a rough guide for so slow an atom. The usual cells' sizes and frictions were tested with the learned potential NEP89 and a ZBL repulsion, on 780 impacts of Ar at 25 to 75 eV on 13 surfaces, against cells of about 800 to 1,500 atoms, which for the amorphous ones were wider but no deeper. The projectile's fate was the same in 97%, and the energy that it kept differed by a mean 0.4% of the impact's. Where either cell lost an atom off its top, both lost as many in about 70%. The counts of broken bonds differed by 28% of their mean. In r²SCAN this method passed our check against measured scattering and trapping of noble gases on Pt and W, which doesn't test damage or sputtering. For Xe of 4 to 14 eV on Pt(111), the 89 of 96 trajectories that left at the measured angles lost a mean 47% of their energy, against 53% measured at 800 K (Rettner, Barker and Bethune, Phys. Rev. Lett. 67, 2183 (1991), read off a later replot). Their mean error was 11% of the loss, and 34% of its larger changes, of which 94% had the right sign. That met the mark that we had set beforehand. Of He atoms of 8, 15 and 25 eV on W(100), in a narrower cell of 64 atoms with the c(2×2) reconstruction, 0 of 32, 4 of 32, 9 of 32 weren't reflected, which a thin slab and a short run overstate, against 1%, 6%, 20% measured (van Gorkum and Kornelsen, Radiat. Eff. 52, 25 (1980)). That met the mark that we had set beforehand.", "doubts": ["Some of these results are doubtful; see the notes after them."], "depths": "Depths count down from the host's top, which is the highest atom of its own elements in the slab at rest, outside any loose molecule, and are negative above that. Bonds are judged by distance.", "first_atoms_near_the_line_of_flight_in_r²SCAN": [{"atom": "W", "depth_Å": 0.0, "off_the_line_by_Å": 1.27, "bonded_to": "9 W", "its_shortest_bond_Å": 2.49, "Bader_charge_e": -0.11}, {"atom": "W", "depth_Å": 1.5, "off_the_line_by_Å": 1.01, "bonded_to": "13 W", "its_shortest_bond_Å": 2.49, "Bader_charge_e": 0.07}, {"atom": "W", "depth_Å": 3.1, "off_the_line_by_Å": 1.28, "bonded_to": "14 W", "its_shortest_bond_Å": 2.71, "Bader_charge_e": 0.02}, {"atom": "W", "depth_Å": 4.66, "off_the_line_by_Å": 0.99, "bonded_to": "14 W", "its_shortest_bond_Å": 2.72, "Bader_charge_e": 0.03}], "outcome_in_r²SCAN": "The He is reflected, and keeps 7.53 eV (94.2% of its energy). Nothing else leaves within 122 fs. No bond is left broken or new.", "the_trajectory_in_r²SCAN": {"fs": 122, "steps": 90, "the_projectile's_greatest_depth_Å": -0.01, "its_closest_approaches_Å": {"W": 1.46}, "what_came_clear": [{"what": "He", "through": "the top", "clear_after_fs": 59, "kinetic_energy_far_away_eV": 7.53, "degrees_from_the_normal": 40, "turned_by_degrees": 140, "cost_of_the_rest_of_its_way_when_taken_out_eV": -0.01}], "greatest_kinetic_energy_of_one_of_the_slab's_atoms_eV": {"W": {"in_the_trajectory": 0.14, "from_a_head-on_collision_of_two_free_atoms": 0.67}}, "where_the_energy_is_at_the_end_eV": {"the_motion_of_all_that_left": 7.53, "the_motion_of_all_that_stayed": 0.17, "potential_energy": 0.22, "taken_up_by_friction": 0.03, "lost_by_the_total's_error": 0.05}, "some_steps": {"columns": ["fs", "the projectile's depth, Å", "its kinetic energy, eV", "its nearest atom, Å", "the slab's kinetic energy, eV", "the potential energy, eV"], "rows": [[0.7, -3.27, 7.96, "W 3.51", 0.0, 0.04], [4.0, -2.62, 7.84, "W 2.91", 0.0, 0.16], [7.4, -1.97, 7.55, "W 2.35", 0.0, 0.45], [10.8, -1.32, 6.77, "W 1.83", 0.0, 1.23], [14.7, -0.69, 4.08, "W 1.47", 0.02, 3.93], [15.6, -0.57, 3.59, "W 1.46", 0.03, 4.41], [19.6, -0.2, 3.53, "W 1.70", 0.1, 4.37], [24.9, -0.01, 2.96, "W 1.54", 0.2, 4.85], [34.2, -0.53, 5.26, "W 1.81", 0.33, 2.41], [41.9, -1.39, 6.69, "W 2.37", 0.31, 0.98], [49.0, -2.35, 7.29, "W 3.15", 0.26, 0.41], [55.8, -3.34, 7.5, "W 3.63", 0.2, 0.25], [97.7, null, null, null, 0.14, 0.26]]}}, "the_hardest_collision": {"about": "The step with the greatest force on the projectile, before anything had left. Its potential energy counts from the slab at rest and the projectile far away, and is a single point in each method on r²SCAN's structures. ", "fs": 15.6, "depth_Å": -0.57, "nearest_atom": "W", "distance_Å": 1.46, "r²SCAN_force_eV_per_Å": 11.5, "the_projectile's_kinetic_energy_eV": 3.59, "potential_energy_eV": {"r²SCAN": 4.41, "r²SCAN+rVV10": 4.36, "PBEsol": 4.06, "RPBE": 4.73}, "the_methods'_spread": "0.67 eV, which is 8% of the impact's energy", "potential_energy_in_tests_eV": {"r²SCAN with a cutoff of 600 eV": 4.39}}, "starting_structure": {"about": "36 atoms at and beneath the first contact, relaxed in r²SCAN. All places are in Cartesian Å, with x and y from the aim, and z from the host's top. The line of flight crosses x = y = 0 at z = 2.00.", "cell": [[0.0, 8.942, 0.0], [-8.942, -4.471, 0.0], [0.0, 0.0, 25.1]], "atoms": ["W 1.27 -0.08 0.00", "W -0.99 -1.76 0.00", "W -0.99 2.71 0.00", "W -3.20 -0.08 0.00", "W 3.48 -1.76 0.00", "W 3.48 2.71 0.00", "W 1.27 4.39 0.00", "W -3.20 4.39 0.00", "W -0.98 0.24 -1.50", "W 1.26 -2.08 -1.50", "W 1.26 2.40 -1.50", "W 3.49 0.24 -1.50", "W -3.21 -2.08 -1.50", "W -3.21 2.39 -1.50", "W -0.98 -4.23 -1.50", "W -5.45 0.24 -1.50", "W 1.26 0.19 -3.10", "W -0.97 -2.02 -3.10", "W -0.97 2.45 -3.10", "W -3.21 0.18 -3.10", "W 3.50 -2.02 -3.10", "W 3.50 2.45 -3.10", "W 1.26 -4.28 -3.10", "W -3.21 -4.29 -3.10", "W -0.97 0.20 -4.66", "W 1.27 -2.03 -4.66", "W 1.27 2.44 -4.66", "W 3.50 0.20 -4.66", "W -3.20 -2.03 -4.66", "W -3.20 2.44 -4.66", "W -0.97 -4.27 -4.66", "W -5.44 0.20 -4.66", "W 1.27 0.20 -6.27", "W -0.97 -2.03 -6.27", "W -0.97 2.44 -6.27", "W -3.20 0.20 -6.27"]}, "notes_on_the_results": {"doubts": ["The total energy's final error, of 0.05 eV (under 1% of the impact's energy), is over a tenth of the little that the projectile lost."]}, "run_times": ["r²SCAN relaxation in VASP, 3 runs (64 atoms): 2,251 to 3,655 s each on 32 vCPUs (AMD EPYC).", "single points of a free atom or molecule in VASP, in several spin states (r²SCAN), 2 runs (1 atoms): 33 to 42 s each on 16 vCPUs (AMD EPYC).", "a leg of a r²SCAN trajectory in VASP (65 atoms): 5,779 s on 32 vCPUs (Intel Xeon).", "single points in VASP (r²SCAN, r²SCAN+rVV10, PBEsol, RPBE), 2 runs (64 to 65 atoms): 1,075 to 1,292 s each on 32 vCPUs (AMD EPYC, Intel Xeon).", "single points of a free atom or molecule in VASP, in several spin states (r²SCAN, r²SCAN+rVV10, PBEsol, RPBE) (1 atoms): 79 s on 16 vCPUs (AMD EPYC).", "r²SCAN single point in VASP, with Bader's charges by critic2 (64 atoms): 726 s on 32 vCPUs (Intel Xeon).", "single point in VASP (r²SCAN), 2 runs (64 to 65 atoms): 1,729 to 2,315 s each on 32 vCPUs (AMD EPYC, Intel Xeon)."]}